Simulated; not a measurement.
{"formula": "Zn2TaN3", "space_group": "Cmc2_1", "property": "spontaneous polarisation and its reversal", "method": {"name": "r²SCAN, by the Berry phase along a path from a relaxed non-polar structure, at 0 K", "program": "The DFT code, with our own scripts for that structure, the path, the branch and the barrier", "known_error": "In our tests on 22 ferroelectric phases, the polarisation at 0 K was typically 28% from the one measured at finite temperature and usually too high, by half or more in all five with barriers under 5 meV per atom. At worst it was 6.6 times the measured one in SrBi₂Ta₂O₉ and 3.5 times in Sn₂P₂S₆, or 1.9 and 2.3 times other published values, which we took up only after seeing those misses. No measurement tests the barrier or the field."}, "notes": ["The polarisation is the change from the reference, a non-polar structure halfway to the reversed crystal, on the one branch that the Berry phase follows over 7 points of a path from there to the crystal, which are interpolated and not relaxed. It is the charge that this route carries, and one that moves other atoms, or turns whole molecules, can give another size or the opposite sign.", "The reference was relaxed with its symmetry held, and is given with its own axes, origin and order of sites.", "The shifts of the crystal's sites run from the reference to the crystal, and are measured from the mean of the N atoms.", "The reference is the top of the path. Another route could be easier.", "The ideal field comes from the path's steepest slope of the energy against the polarisation, with the whole crystal turning over at once. Real crystals switch at far lower fields, by moving the walls between domains, if they don't break down first.", "The values leave out spin–orbit coupling.", "The remaining notes are on the crystal's structure and ground state.", "The gap in r²SCAN is typically 20 to 30% too narrow, by our tests."], "structure": {"cell": {"a": 9.797, "b": 5.733, "c": 5.377}, "sites": [["Zn", "8b", 0.172, 0.1617, 0], ["Ta", "4a", 0, 0.3299, 0.4903], ["N", "4a", 0, 0.3462, 0.8588], ["N", "8b", 0.1596, 0.1699, 0.3776]], "relaxed_in": "r²SCAN", "starting_structure": "a calculated one from the Materials Project"}, "values": {"spontaneous_polarisation_μC_per_cm2": 121, "switching_barrier_upper_bound_meV_per_atom": 97.1, "polar_well_depth_upper_bound_meV_per_atom": 97.1, "ideal_switching_field_upper_bound_MV_per_cm": 29.8, "its_components_along_the_axes_μC_per_cm2": {"c": 121}, "quanta_between_branches_μC_per_cm2": {"c": 57.1}, "shifts_along_the_polarisation_Å": {"Zn": 0.69, "Ta": 0.64, "N1": -0.07, "N2": 0.03}, "reference_band_gap_eV": 1.71, "reference_energy_above_the_crystal_meV_per_atom": 97.1, "reference_structure": {"space_group": "Cmcm", "cell": {"a": 10.334, "b": 6.269, "c": 4.415}, "sites": [["Zn", "8g", 0.1755, 0.1591, 0.25], ["Ta", "4c", 0, 0.6795, 0.25], ["N", "4c", 0, 0.3556, 0.25], ["N", "8g", 0.1593, 0.8367, 0.25]]}}, "ground_state": {"method": "r²SCAN", "program": "dft", "energy_above_hull_meV_per_atom": 0, "magnetic_order": "none"}, "notes_on_the_results": {"notes": ["The path has a gap at every point that was calculated."]}, "run_times": {"this_property": ["r²SCAN relaxation, 2 runs (12 atoms): 13 s (75 k-points, 2 steps) and 76 s (72 k-points, 13 steps) on 4 vCPUs (Intel Xeon).", "r²SCAN single point (12 atoms, 252 k-points): 12 s on 4 vCPUs (Intel Xeon).", "r²SCAN single point with band energies, 4 runs (12 atoms, 75 k-points): from 9 s (bands at 27 k-points) to 18 s (bands at 86 k-points) on 4 vCPUs (Intel Xeon), summing to 47 s.", "r²SCAN single point with Berry-phase polarisation, 7 runs (12 atoms, 288 k-points): 55 to 78 s each on 4 vCPUs (Intel Xeon), summing to 8.3 min.", "Together these used 43 vCPU-minutes."]}}